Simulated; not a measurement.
{"formula": "Bi2SiO5", "space_group": "Cmc2_1", "property": "core-level shift in X-ray photoemission", "of": {"line": "O 1s", "reference": "IrO₂, in space group 136"}, "method": {"name": "r²SCAN without spin–orbit coupling, with a core electron taken out of one atom in a supercell of 96 atoms, and the valence electrons relaxed (ΔSCF). Our own script subtracts the reference crystal's result", "program": "VASP 6.6.1, with our DFT code and pydefect 0.10.1 for a charged supercell's images", "known_error": "In our tests on 16 lines of oxides with a gap, 11 shifts were 0.4 to 1.5 eV above the measured ones, by 1.1 on average, and the others, which were Ti's and those of the narrow-gap Bi₂O₂Se, were up to 0.8 below them."}, "notes": ["The hole leaves the supercell charged. The screening part includes a correction of +0.41 eV for its periodic images, with the electrons' permittivity of 4.2 to 4.8 that our DFT code gives in r²SCAN.", "Counted from the valence band's top, as the known error's measurements of such crystals are too, a shift tells as much of that top as of the atom's charge. Counted from the Fermi level, as most spectra are, the line would lie higher by up to that top's real distance from the conduction band. The top is r²SCAN's, whose error differs between kinds of state, so a small shift between two crystals with unlike tops may be the functional's.", "The sites of O are numbered as the structure lists them, and a value without a site is the mean over its atoms.", "A positive shift is a higher binding energy than the reference's. The initial-state part is from the level's depth in the ground state, and the screening part is positive where the hole is screened less well than in the reference. Satellites, vibrations and surfaces are left out.", "The level's depth is from the crystal's own cell, and the screening part from two runs of the supercell with the same settings, with the hole and without. There the hole's atom is a species of its own, and the others may have softer PAW files.", "The reference was calculated at its measured structure.", "The remaining notes are on the crystal's structure and ground state.", "With spin–orbit coupling a gap in r²SCAN is usually too narrow, so it needn't be nearer the real one than the gap without."], "structure": {"cell": {"a": 15.236, "b": 5.49, "c": 5.34}, "sites": [["Bi", "8b", 0.1654, 0.2186, 0], ["Si", "4a", 0, 0.3223, 0.4382], ["O", "4a", 0, 0.4777, 0.7036], ["O", "8b", 0.0909, 0.1741, 0.4179], ["O", "8b", 0.2512, 0.4864, 0.2248]], "relaxed_in": "r²SCAN", "starting_structure": "a calculated one from the Materials Project"}, "values": {"binding_energy_from_the_valence_band_top_eV": 528.58, "binding_energy_shift_eV": -1.42, "initial_state_part_eV": -2.99, "screening_part_eV": 1.58, "binding_energy_from_the_valence_band_top_by_site_eV": {"O1": 529.96, "O2": 528.41, "O3": 528.07}, "binding_energy_shift_by_site_eV": {"O1": -0.04, "O2": -1.59, "O3": -1.93}, "initial_state_part_by_site_eV": {"O1": -2.4, "O2": -3.37, "O3": -2.91}, "screening_part_by_site_eV": {"O1": 2.36, "O2": 1.78, "O3": 0.98}, "counted_from": "the valence band's top", "reference_counted_from": "the Fermi level"}, "ground_state": {"method": "r²SCAN", "program": "our DFT code", "energy_above_hull_meV_per_atom": 11, "magnetic_order": "none"}, "notes_on_the_results": {"notes": ["The remaining notes are on the crystal's structure and ground state.", "Without spin–orbit coupling, a wide gap in r²SCAN of an oxide of Bi is typically within about 10% of the measured edge of absorption."]}, "run_times": {"this_property": ["Our DFT code, r²SCAN DFPT permittivity and Born charges with their ground state (16 atoms, 36 k-points, 36-point k-mesh for the density and further k-points of its own for the field's response): 9 s on 16 vCPUs (AMD EPYC).", "pydefect, image-charge correction: 2 s on 4 vCPUs (AMD EPYC).", "Its runs, timed or not, include those on its reference."]}}